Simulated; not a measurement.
{"formula": "ScMg2Ni", "space_group": "I4/mmm", "property": "orbital make-up of the electronic states", "method": {"name": "r²SCAN, with Löwdin's projections of the states", "program": "our DFT code", "known_error": "In our tests on 61 crystals, our DFT code and VASP agreed within 0.05 eV on a centre and 1 point on a share nine times in ten, but another choice of orbitals often changes a share by 10 to 60% of itself, and typically moves a centre by 0.1 eV, or by 0.3 for an early metal's d and 0.7 for a metal's p."}, "notes": ["Our DFT code projects the states on free atoms' orbitals, made orthogonal by Löwdin's method, and our own script averages over energy, so counts and shares are approximate.", "A shell's centre is the mean energy of the middle 80% of its filled states, over all its element's atoms, and its marks are the means around their 10% and 90% points. Its count includes its share of the bonds, so a formally empty shell has one too.", "Energies are from the Fermi level, and states are counted down to −12 eV, or −17 for Sc 3d. A shell may have gaps between its marks, so its centre is a mean and needn't be a level. Weight in a distant band can pull a mark far out, and the centre too.", "Densities of states are of both spins, and are converged to about 5%, except beside narrow peaks and in dips. Those at the Fermi level are averaged over about 0.1 eV, so beside a steep edge they take in its tail.", "The rest of the states lies in shells that aren't named, such as most elements' outer s, or in no orbital, as between the atoms. Most metals' empty p shells aren't projected on, so their neighbours' counts and shares take in part of that weight.", "The d shell of Sc is wide enough to take in part of the neighbours' states, so its weight in the filled states and at the Fermi level can be too high."], "structure": {"cell": {"a": 4.456, "c": 15.136}, "sites": [["Sc", "4e", 0, 0, 0.157], ["Mg", "4c", 0, 0.5, 0], ["Mg", "4e", 0, 0, 0.3529], ["Ni", "4d", 0, 0.5, 0.25]], "relaxed_in": "r²SCAN", "starting_structure": "a calculated one from the Alexandria database"}, "values": {"filled_shells": {"Sc 3d": {"electrons_per_atom": 2.2, "centre_eV": -1.74, "lower_mark_eV": -3.4, "upper_mark_eV": -0.3}, "Ni 3d": {"electrons_per_atom": 9.0, "centre_eV": -1.96, "lower_mark_eV": -2.7, "upper_mark_eV": -1.1}}, "states_at_the_fermi_level_per_eV_per_atom": 0.61, "mean_states_per_eV_per_atom_in_ranges_from_the_fermi_level": {"−1.5 to 0 eV": 0.59, "−0.3 to 0 eV": 0.61, "0 to 0.3 eV": 0.65, "0 to 1.5 eV": 0.58}, "shares_at_the_fermi_level_percent": {"Sc 3d": 38, "Ni 3d": 23, "the rest": 39}, "states_at_the_fermi_level_per_eV_per_atom_of_its_element": {"Sc 3d": 0.94, "Ni 3d": 0.57}}, "ground_state": {"method": "r²SCAN", "program": "our DFT code", "energy_above_hull_meV_per_atom": 48, "magnetic_order": "none"}, "notes_on_the_results": {"notes": ["Within 1.5 eV of the Fermi level the density of states, per eV and atom and averaged over about 0.1 eV, is highest (1.01) at the lower end of that range. Within 1.5 eV of the Fermi level it is lowest (0.29) at +1.00 eV."]}, "run_times": {"this_property": ["Our DFT code, r²SCAN single point with density of states (8 atoms, 8×8×8 k-mesh, 15×15×15 k-mesh for the density of states): 16 s on 16 vCPUs (AMD EPYC)."]}}